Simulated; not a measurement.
{"formula": "Mg3Ag4In2Ga2", "space_group": "P-3m1", "property": "orbital make-up of the electronic states", "method": {"name": "r²SCAN, with Löwdin's projections of the states", "program": "our DFT code", "known_error": "In our tests on 61 crystals, our DFT code and VASP agreed within 0.05 eV on a centre and 1 point on a share nine times in ten, but another choice of orbitals often changes a share by 10 to 60% of itself, and typically moves a centre by 0.1 eV, or by 0.3 for an early metal's d and 0.7 for a metal's p."}, "notes": ["Our DFT code projects the states on free atoms' orbitals, made orthogonal by Löwdin's method, and our own script averages over energy, so counts and shares are approximate.", "A shell's centre is the mean energy of the middle 80% of its filled states, over all its element's atoms, and its marks are the means around their 10% and 90% points. Its count includes its share of the bonds, so a formally empty shell has one too.", "Energies are from the Fermi level, and states are counted down to −12 eV, or −17 for In 5s, In 5p, Ga 4s and Ga 4p. A shell may have gaps between its marks, so its centre is a mean and needn't be a level. Weight in a distant band can pull a mark far out, and the centre too.", "Densities of states are of both spins, and are converged to about 5%, except beside narrow peaks and in dips. Those at the Fermi level are averaged over about 0.1 eV, so beside a steep edge they take in its tail.", "The rest of the states lies in shells that aren't named, such as most elements' outer s, or in no orbital, as between the atoms. Most metals' empty p shells aren't projected on, so their neighbours' counts and shares take in part of that weight.", "These states are calculated without spin–orbit coupling, which would split In 5p."], "structure": {"cell": {"a": 4.551, "c": 12.336}, "sites": [["Mg", "1a", 0, 0, 0], ["Mg", "2c", 0, 0, 0.2522], ["Ag", "2d", "1/3", "2/3", 0.1071], ["Ag", "2d", "1/3", "2/3", 0.655], ["In", "2d", "1/3", "2/3", 0.422], ["Ga", "2d", "1/3", "2/3", 0.8695]], "relaxed_in": "r²SCAN", "starting_structure": "a calculated one from the Alexandria database"}, "values": {"filled_shells": {"Ag 4d": {"electrons_per_atom": 9.8, "centre_eV": -5.52, "lower_mark_eV": -6.2, "upper_mark_eV": -4.7}, "In 5s": {"electrons_per_atom": 1.4, "centre_eV": -5.32, "lower_mark_eV": -8.0, "upper_mark_eV": -1.3}, "In 5p": {"electrons_per_atom": 2.3, "centre_eV": -2.89, "lower_mark_eV": -6.6, "upper_mark_eV": -0.5}, "Ga 4s": {"electrons_per_atom": 1.5, "centre_eV": -6.64, "lower_mark_eV": -8.7, "upper_mark_eV": -1.8}, "Ga 4p": {"electrons_per_atom": 3.1, "centre_eV": -2.92, "lower_mark_eV": -6.2, "upper_mark_eV": -0.5}}, "states_at_the_fermi_level_per_eV_per_atom": 0.33, "mean_states_per_eV_per_atom_in_ranges_from_the_fermi_level": {"−1.5 to 0 eV": 0.33, "−0.3 to 0 eV": 0.32, "0 to 0.3 eV": 0.35, "0 to 1.5 eV": 0.3}, "shares_at_the_fermi_level_percent": {"Ga 4p": 34, "In 5p": 30, "Ag 4d": 6, "In 5s": 5, "Ga 4s": 4, "the rest": 22}, "states_at_the_fermi_level_per_eV_per_atom_of_its_element": {"Ag 4d": 0.056, "In 5s": 0.098, "In 5p": 0.54, "Ga 4s": 0.065, "Ga 4p": 0.61}}, "ground_state": {"method": "r²SCAN", "program": "our DFT code", "energy_above_hull_meV_per_atom": 62, "magnetic_order": "none"}, "notes_on_the_results": {"notes": ["Within 1.5 eV of the Fermi level the density of states, per eV and atom and averaged over about 0.1 eV, is highest (0.36) at +0.55 eV. Within 1.5 eV of the Fermi level it is lowest (0.23) at +1.00 eV."]}, "run_times": {"this_property": ["Our DFT code, r²SCAN single point with density of states (11 atoms, 243 k-points, 1,734-point k-mesh for the density of states): 20 s on 16 vCPUs (AMD EPYC)."]}}